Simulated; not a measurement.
{"film": "amorphous In–Ga–Zn oxide (In:Ga:Zn = 4:1:1)", "defect": "one added H", "method": "Plane-wave PAW DFT in VASP 6.6.1, with the potentials In_d, Ga_d_GW, Zn, O and H, at 450 eV, in a periodic amorphous cell of about 72 metal atoms, made self-consistent at the one k-point (¼, ¼, ¼). Each run begins with a rough one in PBEsol, which in a charged cell gives a BRMIX warning, as it starts from neutral atoms. Every run is a single point at a structure that r²SCAN relaxed in our DFT code, in a cell that a learned potential had quenched. A defect's structure is a minimum from a search about one site. It needn't be the lowest there, nor its charge the stable one. The cell has one defect for about 100 O, and a uniform background cancels any charge. Its O are matched to the perfect film's by the least movement, which also names any vacant site, and a distance from the defect is from the nearest of that site and its H. r²SCAN and LAK are meta-GGAs, and HSE06 is a screened hybrid. A quadrupole coupling, as NMR sees it, is C_Q = eQV_zz/h, where V_zz is the largest principal value in size of the electric field gradient at the nucleus, with the atoms at rest and no spin. η is that tensor's asymmetry, from 0 to 1, and near 1 the sign of C_Q means little. Q is 2.85783 for ²H, −25.58 for ¹⁷O, 772 for ¹¹⁵In, 107 for ⁷¹Ga and 122 for ⁶⁷Zn, in mb (Pyykkö, Mol. Phys. 116, 1328, 2018), the last good to 8%. The cores are frozen, so their polarisation is left out. The atoms described are any H, any hydroxyl's O, the nearest metal to any H on metal and, where electrons are trapped, the nearby metal or pair of metals whose spheres gain most s electrons in r²SCAN. Beside an H, those must also match the metals that hold the electrons in our DFT code. If that leaves no O or no metal, the most changed one is added, which is that within 4 Å whose 1s level the defect moves most, up or down. In, Ga and Zn count as bonded to O within 2.65, 2.35 and 2.5 Å, and to H within 2.45, 2.2 and 2.25, and H to O within 1.3.", "film's_making": "The film is modelled by 7 cubic, periodic and stoichiometric cells of 174 atoms, with no surface and no hydrogen of their own. A learned potential cooled each from a melt, at 10 K/ps from 1,900 to 700 K, at no pressure. 1 more of this film's cells was dropped for beginning to crystallise. r²SCAN relaxed the cells to zero pressure, though a cube keeps a shear stress of about 1 GPa, and aged them: it put a vacancy (neutral, and +2) or a proton at each O, or a hydride beside each metal atom, relaxed, undid that and relaxed again, and kept any form that was over 0.04 eV lower with no O–O or metal–metal bond. A wider search can still find lower ones. A sputtered or ALD film isn't made so, and its structure may differ.", "known_errors": "Against PySCF's r²SCAN with all electrons in 11 small molecules, the gradients at In, Ga and Zn were on average 10 to 12% too small with the usual potentials, and 2 to 4% with semicore ones, which free the next s and p shells. With either they were about 4% too small at O, and 3% too large at H. In four cells of amorphous InGaZnO₄, semicore potentials raised In's by 10%, Ga's by 9% and Zn's by 4%. No value here is corrected for that. In five defects' cells with the usual potentials, a cutoff of 600 eV or four k-points moved an element's in r²SCAN by under 1% on average. No larger cell was tried, and no second code has repeated a film.", "lab_check": "Against seven measured couplings of Zn, Ga and O in crystalline oxides and hydroxides, r²SCAN's median miss was 20%, which misses our bar of 15%, LAK's 20% and HSE06's 18%. r²SCAN's were 20 to 26% too small at three Ga, 43% at the one Zn, and up to 17% too large at three O. With semicore potentials, which we tried afterwards, its median miss was 18%. We found none at In or H, or in a film.", "series": "Quadrupole couplings: added H atoms in amorphous In–Ga–Zn oxide (In:Ga:Zn = 4:1:1)", "cell": {"name": "cell 7, site 106", "atoms_with_no_defect": "In48 Ga12 Zn12 O102", "side_Å": 13.24, "film's_density_g/cm³": 6.37}, "charge": "−1", "hydrogen_is": "a hydroxyl", "atoms_within_4_Å_of_the_defect_or_described_below,_by_their_numbers_in_this_cell,_xyz_in_Å": "H 174: 0.00 0.00 0.00; O 106: 0.19 -0.67 0.72; O 157: -0.31 1.40 -1.06; In 16: -1.62 -0.29 2.01; In 19: 1.47 0.86 2.00; In 18: 0.22 -2.60 -0.64; O 96: -1.27 -1.63 -1.86; Ga 51: 0.15 3.04 -0.30; O 134: -2.51 1.50 1.00; In 5: -0.85 0.09 -2.99; O 116: -0.51 1.26 2.87; O 72: -2.99 -1.24 0.71; O 98: 1.94 -2.12 -1.79; In 31: -2.49 2.09 -0.98; O 107: -3.13 0.42 -1.98; O 170: 1.22 0.62 -3.53; In 4: 3.20 2.04 0.13; In 46: 2.82 -0.45 -2.53; O 145: -0.21 3.56 1.45; Ga 57: -1.73 2.67 2.18; O 93: 3.08 -0.64 2.40", "about_this_form": ["Its H is bonded as at charge +1, and metals nearby trap the two further electrons. Except in Ga-rich films with no In, such forms nearly always lie over their site's form at +1 in HSE06, even with the Fermi level at the conduction edge.", "The film doesn't go back once this defect is undone, so its changes include a lasting rearrangement."], "nuclei": [{"nucleus": "²H of atom 174", "is": "a hydroxyl's H", "neighbours_(and_how_many_O_each_metal_has)": "nearest O at 0.999 and 1.79 Å; its O has In at 2.25 Å (6 O), In at 2.36 Å (6 O), In at 2.37 Å (4 O)", "C_Q_MHz": {"r²SCAN": 0.199, "LAK": 0.197, "HSE06": 0.2}, "η": {"r²SCAN": 0.06, "LAK": 0.06, "HSE06": 0.06}}, {"nucleus": "¹⁷O of atom 106", "is": "a hydroxyl's O", "neighbours_(and_how_many_O_each_metal_has)": "In at 2.25 Å (6 O), In at 2.36 Å (6 O), In at 2.37 Å (4 O); H at 0.999 Å", "from_the_defect_Å": 1.0, "in_the_perfect_film": "In at 2.08 Å (5 O), In at 2.12 Å (6 O), In at 2.13 Å (6 O)", "moved_from_there_Å": 0.45, "in_the_perfect_film_in_r²SCAN": {"C_Q_MHz": 5.86, "η": 0.83}, "C_Q_MHz": {"r²SCAN": -3.94, "LAK": -4.32, "HSE06": -3.89}, "η": {"r²SCAN": 0.81, "LAK": 0.68, "HSE06": 0.86}}, {"nucleus": "¹¹⁵In of atom 19", "is": "a metal with a share of the trapped electrons", "neighbours": "O at 2.17, 2.20, 2.23 and 2.37 Å; nearest metal In at 2.81 Å", "from_the_defect_Å": 2.63, "in_the_perfect_film": "O at 2.08, 2.09, 2.13, 2.16 and 2.22 Å; nearest metal In at 3.01 Å", "moved_from_there_Å": 0.64, "s_electrons_gained_in_r²SCAN": 0.12, "in_the_perfect_film_in_r²SCAN": {"C_Q_MHz": -163, "η": 0.74}, "C_Q_MHz": {"r²SCAN": -266, "LAK": -277, "HSE06": -283}, "η": {"r²SCAN": 0.73, "LAK": 0.68, "HSE06": 0.72}}, {"nucleus": "¹¹⁵In of atom 4", "is": "a metal with a share of the trapped electrons", "neighbours": "O at 2.05, 2.12 and 2.18 Å; nearest metal In at 2.81 Å", "from_the_defect_Å": 3.8, "in_the_perfect_film": "O at 2.01, 2.02, 2.05 and 2.10 Å; nearest metal Ga at 3.06 Å", "moved_from_there_Å": 0.35, "s_electrons_gained_in_r²SCAN": 0.1, "in_the_perfect_film_in_r²SCAN": {"C_Q_MHz": 210, "η": 0.89}, "C_Q_MHz": {"r²SCAN": -277, "LAK": -291, "HSE06": -291}, "η": {"r²SCAN": 0.65, "LAK": 0.63, "HSE06": 0.66}}], "other_atoms_within_4_Å": {"columns": "the atom (and its neighbours), its distance from the defect in Å, C_Q in MHz in the perfect film in r²SCAN, the same here in r²SCAN, LAK and HSE06, and η here in r²SCAN", "rows": ["O 157 (In2Ga) 1.79 5.60 -4.28 -4.09 -4.40 0.56", "In 16 (6 O) 2.59 139 -207 -207 -217 0.31", "In 18 (6 O) 2.68 136 173 173 185 0.30", "O 96 (In3) 2.78 5.68 4.68 4.42 4.91 0.31", "Ga 51 (4 O) 3.06 12.3 11.4 11.6 12.1 0.40", "O 134 (In2Ga) 3.09 3.73 3.48 3.14 3.72 0.72", "In 5 (6 O, was 4 O) 3.11 -217 -259 -258 -275 0.42", "O 116 (In2GaZn) 3.18 2.84 -2.19 -2.15 2.28 0.94", "O 72 (In4) 3.32 1.65 -1.98 -1.82 -2.09 0.83", "O 98 (In3) 3.39 5.35 4.94 4.58 5.20 0.76", "In 31 (5 O, was 4 O) 3.39 201 211 209 219 0.28", "O 107 (In4, was In3) 3.73 3.91 2.65 2.34 2.88 0.38", "O 170 (In4) 3.79 -1.55 1.18 1.12 1.25 0.33", "In 46 (5 O) 3.81 291 290 285 305 0.72", "O 145 (InGa2, was InGa3) 3.85 -3.24 5.19 5.02 5.30 0.85", "Ga 57 (5 O) 3.86 -15.1 16.7 16.8 17.3 0.49", "O 93 (In3Ga) 3.95 3.22 -3.07 -2.86 -3.18 0.51"]}, "run_times": ["r²SCAN ground state, with core levels and field gradients, in VASP, 2 runs (174 to 175 atoms): 529 to 752 s each on 16 vCPUs (AMD EPYC, Intel Xeon).", "LAK ground state, with core levels and field gradients, in VASP (175 atoms): 776 s on 16 vCPUs (Intel Xeon).", "HSE06 ground state, with core levels and field gradients, in VASP (175 atoms): 2,777 s on 16 vCPUs (AMD EPYC)."]}